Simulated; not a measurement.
{"reaction": "Sb(NiPr2)3 → Sb(NHiPr)(NiPr2)2 + propene", "what": "Loss of an alkene from NiPr2 in tris(diisopropylamido)antimony, in the gas", "ligands": {"NiPr2": "diisopropylamido", "NHiPr": "isopropylamido"}, "about": "Each species is calculated as one uncharged molecule in vacuum, in its lowest form found, whatever its form in a real solid, liquid or vapour. Molecules are chosen to fill series, and some have never been made.", "series": ["Loss of an alkene from NiPr2 in M(NiPr2)3, in the gas", "Loss of an alkene from X in SbX3, in the gas"], "method": {"program": "The DFT code, in Gaussian basis sets, with all electrons and scalar relativity (X2C).", "structures": "Shapes, conformers and spins were searched with the learned potential OrbMol-v2. The lowest few of each spin were then relaxed in PBE0-D3(BJ), which also gave the harmonic vibrations. That used x2c-TZVPPall on C and H, and the energies' basis on other atoms.", "energies": "Single points on those structures, each with a search for lower electronic states, in x2c-TZVPPall (quadruple zeta from K on) with added diffuse functions, and with no counterpoise correction. Open shells are unrestricted, and so is a singlet where that lowers it. Each species has the spin that is lowest in ωB97M-V, which is the main method. ωB97M(2) is a double hybrid.", "thermal_terms": "An ideal gas at 1 bar, of rigid rotors with PBE0-D3(BJ)'s unscaled harmonic vibrations. The entropy of modes under about 100 cm⁻¹ is damped by Grimme's formula. Only one conformer counts, so entropies and free energies of floppy molecules are rough. All the methods share these terms, and the spin–orbit shift.", "charges_and_bond_orders": "Intrinsic charges and spin populations come from the DFT code's own form of intrinsic atomic orbitals, and bond orders are Wiberg–Mayer indices in similar orbitals.", "spin_orbit_coupling": "Its shift is that of self-consistent two-component PBE0, in a triple-zeta basis with spin–orbit core potentials on heavy atoms. A light degenerate radical has its first-order lowering instead, and a free F, Cl or Br atom has its hydride's shift plus that lowering (an atom's from the DFT code's built-in PBE atom)."}, "check_against_measurements": "This kind of step is unchecked, as the check had no such case. On 16 measured enthalpies of reductive elimination (of H2, CH4, SiH4 or a halogen, mostly from groups 13 and 14), ωB97M-V is off by a mean of 11 kJ/mol (3.7%), and passes the marks that were set beforehand.", "check_of_the_search": "Of 139 random reactions that were searched again, with 2.5 times the effort and other random starts, 0 of 263 species and 2 of 32 saddles came out over 4 kJ/mol lower. The largest fall in a barrier was 41 kJ/mol (13%). The reaction enthalpies moved by a mean of 0.1 kJ/mol (0.04%). That leaves out 1 whose repeat hadn't ended.", "products_less_reactants": {"enthalpy_at_298_K_kJ_per_mol": {"ωB97M-V": 47.3, "PBE0-D3(BJ)": 53.7, "r²SCAN-D4": 42.7, "ωB97M(2)": 47.4}, "agreement": "The 4 values agree on its sign. They span 11 kJ/mol, or 23% of ωB97M-V's.", "its_parts_kJ_per_mol": {"ωB97M-V electronic energy": 58.3, "spin–orbit shift": 0.0, "PBE0-D3(BJ) zero-point energy": -14.6, "heating to 298 K": 3.5}, "PBE0-D3(BJ)_entropy_at_298_K_J_per_mol_K": 206, "ωB97M-V_Gibbs_energy_at_1_bar_kJ_per_mol": {"298 K": -14, "500 K": -55, "700 K": -95}, "D3(BJ)_dispersion's_part_of_PBE0's_value_kJ_per_mol": 33.7}, "barrier": {"path": "One step, in the reactant's spin, in which a hydrogen moves from the alkyl group's second carbon to the ligand's donor atom, whose bond to that group breaks. No other mechanism was searched, and one may be faster.", "search": "It's the lowest found in 48 tries with the learned potential OrbMol-v2, refined in PBE0-D3(BJ). It was followed downhill to both sides in PBE0-D3(BJ) too.", "check_against_measurements": "This kind of step is unchecked, as the check had no such case. A check on 9 measured activation energies (of β-hydride elimination from alkyls of B, Al and Ga, and of the decay of SiH4, Si2H6 and GeH4) missed its marks, as only 5 gave a saddle in PBE0. With ωB97M-V added for such saddles, 9 of the same cases give one, and ωB97M-V is off by a mean of 10 kJ/mol (6.3%), and most on Si2H6, whose saddle lies under its products. Its changes between like molecules are 83% off, and too few are clear for a verdict.", "from_the_separate_reactants_to_the_saddle_without_tunnelling": {"enthalpy_at_298_K_kJ_per_mol": {"ωB97M-V": 265.5, "PBE0-D3(BJ)": 257.3, "r²SCAN-D4": 251.2, "ωB97M(2)": 266.3}, "agreement": "The 4 values agree on its sign. They span 15 kJ/mol, or 6% of ωB97M-V's.", "its_parts_kJ_per_mol": {"ωB97M-V electronic energy": 280.2, "spin–orbit shift": -0.1, "PBE0-D3(BJ) zero-point energy": -13.6, "heating to 298 K": -1.0}, "PBE0-D3(BJ)_entropy_at_298_K_J_per_mol_K": -8, "ωB97M-V_Gibbs_energy_at_1_bar_kJ_per_mol": {"298 K": 268, "500 K": 269, "700 K": 270}, "D3(BJ)_dispersion's_part_of_PBE0's_value_kJ_per_mol": -4.0}, "saddle_in_PBE0-D3(BJ)": {"imaginary_wavenumber_cm⁻¹": 966, "breaking": [{"bond": "C–H", "length_Å": 1.69, "order": 0.27}, {"bond": "N–C", "length_Å": 1.561, "order": 0.86}], "forming": [{"bond": "N–H", "length_Å": 1.138, "order": 0.58}], "moving_hydrogen's_intrinsic_charge_e": 0.28, "centre's_intrinsic_charge_e": 1.04, "atoms_Å": "Sb 0.000 0.000 0.000; C -3.392 0.092 0.336; C -2.768 -0.005 -1.049; C -2.670 -1.463 -1.492; N -1.500 0.725 -1.130; C -1.346 1.629 -2.273; C -2.286 2.827 -2.184; C -1.501 0.938 -3.622; H -3.566 1.132 0.612; H -2.740 -0.354 1.093; H -4.345 -0.441 0.372; H -3.450 0.496 -1.741; H -2.060 -2.043 -0.792; H -3.658 -1.928 -1.524; H -2.219 -1.541 -2.481; H -0.323 2.014 -2.248; H -2.166 3.355 -1.239; H -3.333 2.525 -2.268; H -2.082 3.523 -2.999; H -1.294 1.644 -4.427; H -2.514 0.553 -3.763; H -0.797 0.112 -3.722; C 2.299 1.884 -3.026; C 2.398 1.530 -1.573; C 3.761 1.361 -0.937; N 1.497 0.255 -1.569; C 2.187 -1.006 -1.943; C 1.206 -1.915 -2.663; C 2.849 -1.740 -0.791; H 3.169 1.577 -3.612; H 2.072 2.934 -3.212; H 1.194 0.688 -2.577; H 1.829 2.234 -0.969; H 4.385 0.657 -1.491; H 4.264 2.328 -0.977; H 3.722 1.050 0.111; H 2.953 -0.707 -2.666; H 0.370 -2.194 -2.015; H 1.703 -2.836 -2.971; H 0.805 -1.427 -3.551; H 3.417 -2.587 -1.181; H 2.107 -2.140 -0.096; H 3.538 -1.109 -0.236; C 0.573 1.869 3.587; C 1.295 1.501 2.293; C 1.879 0.106 2.445; N 0.465 1.632 1.100; C 0.018 2.971 0.711; C 1.068 4.053 0.937; C -1.316 3.377 1.335; H -0.328 1.261 3.703; H 1.225 1.689 4.446; H 0.281 2.917 3.613; H 2.151 2.182 2.188; H 2.429 -0.209 1.557; H 2.580 0.098 3.282; H 1.107 -0.637 2.659; H -0.152 2.934 -0.367; H 0.725 4.984 0.484; H 2.025 3.791 0.483; H 1.235 4.250 1.998; H -2.065 2.610 1.144; H -1.666 4.316 0.899; H -1.240 3.521 2.412"}}, "rates": {"method": "Transition-state theory for this one path, with no tunnelling or recrossing. It's capped where the step or its reverse would outrun the collisions of hard spheres 5 Å across. It's the forward rate alone, in the high-pressure limit, so a small molecule at a reactor's pressure can be far slower, and a surface far faster. The rates aren't checked against measurements, and an error of 10 kJ/mol changes one 8-fold at 300 °C. The methods share their entropies, whose error can be tenfold too, and isn't in the spread.", "200 °C": {"log10_of_the_rate_per_s": {"ωB97M-V": -16.7, "PBE0-D3(BJ)": -15.8, "r²SCAN-D4": -15.1, "ωB97M(2)": -16.8}, "spread_across_methods_in_powers_of_ten": 1.7, "in_ωB97M-V": {"set_by": "the saddle", "ΔH_kJ_per_mol": 265, "log10_of_the_prefactor_of_exp(−ΔH/RT)_per_s": 12.6}}, "300 °C": {"log10_of_the_rate_per_s": {"ωB97M-V": -11.5, "PBE0-D3(BJ)": -10.7, "r²SCAN-D4": -10.1, "ωB97M(2)": -11.5}, "spread_across_methods_in_powers_of_ten": 1.4, "in_ωB97M-V": {"set_by": "the saddle", "ΔH_kJ_per_mol": 265, "log10_of_the_prefactor_of_exp(−ΔH/RT)_per_s": 12.7}}, "400 °C": {"log10_of_the_rate_per_s": {"ωB97M-V": -7.8, "PBE0-D3(BJ)": -7.1, "r²SCAN-D4": -6.7, "ωB97M(2)": -7.8}, "spread_across_methods_in_powers_of_ten": 1.2, "in_ωB97M-V": {"set_by": "the saddle", "ΔH_kJ_per_mol": 265, "log10_of_the_prefactor_of_exp(−ΔH/RT)_per_s": 12.8}}}, "species": [{"species": "Sb(NiPr2)3", "name": "tris(diisopropylamido)antimony", "formula": "C18H42N3Sb", "spin": "singlet", "starts_relaxed": {"by the learned potential": 56, "by DFT, until clearly higher": 2}, "in_PBE0-D3(BJ)": {"bonds_to_the_centre": [{"ligand": "NiPr2", "count": 3, "distances_Å": {"Sb–N": 2.031}, "bond_order": 0.84, "relaxed_force_constant_N_per_m": 256, "ligand's_intrinsic_charge_e": -0.34}], "angles_degrees": {"N–Sb–N": [94, 96, 103]}, "centre's_charge_e": {"intrinsic": 1.06, "Bader": 1.61}, "dipole_moment_D": 0.37, "highest_filled_level_eV": -5.38, "orbital_gap_eV": 5.16, "zero_point_energy_kJ_per_mol": 1535.6, "entropy_at_298_K_J_per_mol_K": 782, "strongest_harmonic_infrared_bands_[cm⁻¹,km/mol]": [[1229, 178], [1258, 120], [3044, 173], [3112, 256], [3118, 161]], "atoms_Å": "Sb 0.000 0.000 0.000; C -3.445 0.336 0.052; C -2.713 0.180 -1.275; C -2.680 -1.286 -1.702; N -1.398 0.813 -1.228; C -1.053 1.717 -2.315; C -1.951 2.951 -2.368; C -1.023 1.034 -3.679; H -3.527 1.389 0.327; H -2.906 -0.179 0.854; H -4.449 -0.093 0.004; H -3.295 0.721 -2.028; H -2.172 -1.897 -0.951; H -3.692 -1.682 -1.818; H -2.151 -1.406 -2.647; H -0.041 2.071 -2.101; H -1.958 3.477 -1.414; H -2.981 2.690 -2.621; H -1.596 3.643 -3.136; H -0.689 1.727 -4.455; H -2.018 0.681 -3.962; H -0.348 0.178 -3.665; C 2.603 1.426 -2.949; C 2.486 1.171 -1.449; C 3.881 1.141 -0.826; N 1.685 -0.006 -1.143; C 2.250 -1.302 -1.503; C 1.275 -2.151 -2.309; C 2.773 -2.083 -0.300; H 3.151 2.352 -3.140; H 1.623 1.503 -3.416; H 3.147 0.618 -3.446; H 1.954 2.014 -0.997; H 4.494 0.345 -1.255; H 4.398 2.085 -1.015; H 3.835 0.991 0.252; H 3.106 -1.102 -2.156; H 0.384 -2.392 -1.721; H 1.733 -3.096 -2.609; H 0.951 -1.622 -3.206; H 3.261 -3.010 -0.611; H 1.952 -2.350 0.372; H 3.491 -1.489 0.266; C 2.404 2.715 2.223; C 1.513 1.505 1.974; C 1.041 0.909 3.304; N 0.476 1.730 0.973; C -0.473 2.830 1.043; C 0.083 4.140 0.482; C -1.131 3.067 2.399; H 1.871 3.503 2.757; H 3.259 2.425 2.838; H 2.780 3.127 1.286; H 2.164 0.742 1.526; H 0.382 0.055 3.134; H 1.900 0.560 3.882; H 0.503 1.634 3.915; H -1.277 2.531 0.365; H -0.723 4.869 0.358; H 0.541 3.973 -0.494; H 0.831 4.586 1.136; H -1.571 2.148 2.791; H -1.929 3.806 2.293; H -0.428 3.454 3.138"}}, {"species": "Sb(NHiPr)(NiPr2)2", "name": "bis(diisopropylamido)(isopropylamido)antimony", "formula": "C15H36N3Sb", "spin": "singlet", "starts_relaxed": {"by the learned potential": 48, "by DFT, until clearly higher": 2}, "in_PBE0-D3(BJ)": {"bonds_to_the_centre": [{"ligand": "NHiPr", "count": 1, "distances_Å": {"Sb–N": 2.04}, "bond_order": 0.81, "relaxed_force_constant_N_per_m": 243, "ligand's_intrinsic_charge_e": -0.36}, {"ligand": "NiPr2", "count": 2, "distances_Å": {"Sb–N": 2.025}, "bond_order": 0.84, "relaxed_force_constant_N_per_m": 261, "ligand's_intrinsic_charge_e": -0.35}], "angles_degrees": {"N–Sb–N": [91, 92, 105]}, "centre's_charge_e": {"intrinsic": 1.07, "Bader": 1.6}, "dipole_moment_D": 0.22, "highest_filled_level_eV": -5.56, "orbital_gap_eV": 5.32, "zero_point_energy_kJ_per_mol": 1311.7, "entropy_at_298_K_J_per_mol_K": 723, "strongest_harmonic_infrared_bands_[cm⁻¹,km/mol]": [[1231, 192], [3034, 98], [3112, 287], [3118, 128], [3130, 114]], "atoms_Å": "Sb 0.000 0.000 0.000; C 3.807 -0.490 -1.998; C 2.880 -0.012 -0.890; C 3.581 -0.046 0.463; N 1.642 -0.777 -0.929; H 4.090 -1.533 -1.833; H 3.309 -0.425 -2.966; H 4.723 0.104 -2.032; H 2.603 1.026 -1.105; H 4.493 0.556 0.457; H 3.858 -1.073 0.722; H 2.929 0.334 1.252; H 1.806 -1.737 -0.642; C 0.763 3.408 -0.007; C -0.380 2.877 -0.863; C -1.711 3.015 -0.129; N -0.114 1.522 -1.330; C -0.213 1.270 -2.759; C 0.870 1.995 -3.553; C -1.597 1.578 -3.323; H 1.705 3.365 -0.556; H 0.584 4.442 0.298; H 0.875 2.811 0.902; H -0.435 3.513 -1.753; H -1.915 4.059 0.126; H -2.533 2.641 -0.740; H -1.697 2.446 0.804; H -0.032 0.200 -2.889; H 0.771 3.080 -3.471; H 0.805 1.740 -4.613; H 1.860 1.715 -3.193; H -1.823 2.645 -3.264; H -1.660 1.289 -4.375; H -2.365 1.037 -2.769; C -3.387 -0.641 0.003; C -2.403 -1.802 -0.051; C -2.132 -2.348 1.348; N -1.184 -1.453 -0.773; C -0.833 -2.279 -1.919; C -1.873 -2.221 -3.034; C -0.540 -3.726 -1.530; H -3.614 -0.282 -1.002; H -4.320 -0.934 0.490; H -2.971 0.197 0.570; H -2.886 -2.604 -0.618; H -1.448 -3.196 1.305; H -3.058 -2.674 1.829; H -1.681 -1.582 1.985; H 0.096 -1.863 -2.316; H -1.534 -2.792 -3.901; H -2.046 -1.192 -3.347; H -2.830 -2.645 -2.720; H -1.426 -4.221 -1.124; H -0.212 -4.302 -2.399; H 0.245 -3.772 -0.773"}}, {"species": "propene", "name": "propene", "formula": "C3H6", "smiles": "C=CC", "spin": "singlet"}], "run_times": ["search over shapes, conformers and spins, with the learned potential OrbMol-v2, 3 runs (9 to 64 atoms): 18 to 1,306 s each on 4 vCPUs (AMD EPYC).", "PBE0-D3(BJ) relaxations and vibrations, in the DFT code, 2 runs (55 to 64 atoms): 882 to 1,351 s each on 32 vCPUs (AMD EPYC).", "single points in four functionals, with PBE0's charges and bond orders, in the DFT code, 3 runs (55 to 64 atoms): 323 to 620 s each on 32 vCPUs (AMD EPYC).", "PBE0-D3(BJ) relaxations and vibrations, in the DFT code (9 atoms): 12 s on 4 vCPUs (AMD EPYC).", "single points in four functionals, with PBE0's charges and bond orders, in the DFT code (9 atoms): 27 s on 4 vCPUs (AMD EPYC).", "PBE0 single points without and with spin–orbit coupling, in the DFT code, 2 runs (64 atoms): 44 to 53 s each on 32 vCPUs (AMD EPYC).", "PBE0 single points without and with spin–orbit coupling, in the DFT code (55 atoms): 56 s on 16 vCPUs (AMD EPYC).", "PBE0 single points without and with spin–orbit coupling, in the DFT code (9 atoms): 4 s on 4 vCPUs (AMD EPYC).", "search for the saddle point, with the learned potential OrbMol-v2 (64 atoms): 4,318 s on 4 vCPUs (AMD EPYC).", "PBE0-D3(BJ) saddle search and vibrations, in the DFT code (64 atoms): 1,996 s on 32 vCPUs (AMD EPYC)."]}